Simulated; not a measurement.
{"formula": "Nb2PtSe4S2", "space_group": "C2/m", "property": "one free layer's structure and bands, and the energy to peel it off the crystal", "method": {"name": "r²SCAN+rVV10", "program": "dft", "known_error": "In our tests its exfoliation energies lay within the wide scatter of measurements for three crystals and 35% under the one measurement for a fourth, and of gapless layers only graphene has been compared, whose work function it put 0.3 eV too low."}, "notes": ["The layer's values leave out spin–orbit coupling.", "The shortest contact between the crystal's layers is Se–Se.", "The layer was relaxed with about 14 Å of vacuum between its images, keeping its symmetry, and wasn't tested for distortions or unstable vibrations. Its cell is converged to about 0.3% by its stress, with any steps made between relaxations in fixed cells.", "The space group and the ground state are the bulk crystal's, as are the sizes of the errors in the later notes, though their warnings about the method hold for the layer too."], "caution": "Some of these results are doubtful; see the notes after them.", "values": {"exfoliation_energy_meV_per_Å2": 22.2, "exfoliation_energy_meV_per_atom": 77, "layer_band_gap_eV": 0.0, "layer_states_at_fermi_level_per_eV_per_atom": 0.18, "layer_band_overlap_eV": 0.66, "layer_work_function_eV": 5.24, "layer_magnetic_order": "none", "layer_thickness_between_outermost_nuclei_Å": 3.9, "layer_strain_when_freed_percent": {"least": -0.5, "greatest": 0.0}, "layer_spacing_in_the_crystal_Å": 6.19, "shortest_contact_between_layers_Å": 3.48}, "structure": {"free_layer": {"layer_group_in_its_standard_setting": "c2/m11", "cell": {"a": 3.358, "b": 9.396, "gamma": 100.29}, "columns": ["element", "x", "y", "height_Å"], "atoms": [["Pt", 0.0, 0.0, 0.0], ["Nb", 0.3487, 0.6974, -0.436], ["Nb", 0.6513, 0.3026, 0.436], ["Se", 0.9197, 0.8395, -1.949], ["Se", 0.1077, 0.2155, -1.418], ["Se", 0.8923, 0.7845, 1.418], ["Se", 0.0803, 0.1605, 1.949], ["S", 0.7593, 0.5187, -1.244], ["S", 0.2407, 0.4813, 1.244]], "relaxed_in": "r²SCAN+rVV10"}, "bulk_crystal": {"cell": {"a": 12.566, "b": 3.359, "c": 10.301, "beta": 117.26}, "sites": [["Pt", "2a", 0, 0, 0], ["Nb", "4i", 0.3169, 0, 0.7035], ["Se", "4i", 0.0069, 0, 0.2419], ["Se", "4i", 0.2191, 0, 0.1268], ["S", "4i", 0.3311, 0, 0.4587]], "relaxed_in": "r²SCAN+rVV10", "starting_structure": "a calculated one from the Open Quantum Materials Database"}}, "ground_state": {"method": "r²SCAN+rVV10", "program": "dft", "energy_above_hull_meV_per_atom": 30, "magnetic_order": "none"}, "notes_on_the_results": {"notes": ["The layer's bands overlap only slightly, and the method makes gaps too narrow, so the real layer may have one."]}, "run_times": {"this_property": ["r²SCAN+rVV10 single point, 15 runs (9 atoms): from 8 s (102 k-points, cell with vacuum) to 54 s (1,122 k-points) on 16 vCPUs, summing to 6.8 min.", "r²SCAN+rVV10 relaxation in a fixed cell, 4 runs (9 atoms, 102 k-points, cell with vacuum): from 12 s (4 steps) to 23 s (5 steps) on 16 vCPUs, summing to 69 s.", "r²SCAN+rVV10 single point with band energies, 3 runs (9 atoms, 102 k-points, cell with vacuum): from 14 s (bands at 114 k-points) to 35 s (bands at 28 k-points) on 16 vCPUs, summing to 77 s.", "Together these used 2.4 vCPU-hours."]}}